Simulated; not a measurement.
{"formula": "RbNaHgI4", "space_group": "P2_1/m", "property": "relaxed structure and formation energy", "method": {"name": "r²SCAN+rVV10", "program": "dft"}, "notes": ["A learned potential took the relaxation's first steps, and DFT finished it. No distortion of lower symmetry was looked for, except any that an order of spins or orbitals brings, so the crystal may be unstable against one.", "The values with spin–orbit coupling rest on a further run, with no atom moved. All the others leave it out.", "The hull is built from a list of measured and predicted phases of these elements, in the same method. Most of those were relaxed by a learned potential and then loosely by DFT, which in a few left the potential's cell as it was.", "A label such as I1 counts that element's sites, in the structure's order.", "The formation energy is relative to bcc Rb, bcc Na, solid Hg and solid I₂.", "Our list of phases has no other structure of this formula, so none was compared.", "The gap of a halide in r²SCAN+rVV10 is typically 25 to 35% too narrow, by our tests.", "With spin–orbit coupling a gap in r²SCAN+rVV10 is usually too narrow, so it needn't be nearer the real one than the gap without."], "values": {"formation_energy_eV_per_atom": -1.03, "energy_above_hull_meV_per_atom": 34, "cohesive_energy_eV_per_atom": 2.25, "band_gap_eV": 2.38, "gap_is_direct": true, "least_direct_gap_eV": 2.38, "density_g_per_cm3": 4.77, "volume_Å3_per_atom": 40.59, "magnetic_order": "none", "formation_energy_with_spin_orbit_eV_per_atom": -1.023, "band_gap_with_spin_orbit_eV": 2.16, "least_direct_gap_with_spin_orbit_eV": 2.16, "dimensions_of_bonding": 3, "is_polar": false, "nearest_neighbours_Å": {"Hg–I": 2.76, "Na–I": 3.11, "Rb–I": 3.56}, "neighbours": {"Rb": "9 I (6 at 3.56 to 3.75 and 3 at 4.35 to 4.38 Å) and 1 Hg at 4.10 Å", "Na": "6 I at 3.11 to 3.55 Å [NaI₆ trigonal prism]", "Hg": "4 I (1 at 2.76, 1 at 2.80 and 2 at 2.84 Å) [HgI₄ tetrahedron, angles 98 to 114°]", "I1": "1 Hg at 2.76 Å, 1 Na at 3.11 Å and 1 Rb at 3.56 Å", "I2": "1 Hg at 2.80 Å, 1 Na at 3.55 Å and 4 Rb (1 at 3.69, 2 at 4.35 and 1 at 4.38 Å)", "I3": "1 Hg at 2.84 Å, 2 Na at 3.23 and 3.46 Å and 2 Rb at 3.69 and 3.75 Å"}, "shortest_distances_of_other_pairs_Å": {"Na–Hg": 3.84}, "lowest_mixture_of_other_formulas": [{"formula": "RbHgI3", "space_group": "P2_1/c", "share_of_atoms": 0.714, "formation_energy_eV_per_atom": -0.901, "structure_is_from": "Alexandria"}, {"formula": "NaI", "space_group": "Fm-3m", "share_of_atoms": 0.286, "formation_energy_eV_per_atom": -1.472, "structure_is_from": "the Materials Project"}], "energy_above_that_mixture_meV_per_atom": 34}, "structure": {"cell": {"a": 7.526, "b": 8.167, "c": 9.65, "beta": 106.64}, "sites": [["Rb", "2e", 0.2003, 0.25, 0.0448], ["Na", "2e", 0.2253, 0.25, 0.5618], ["Hg", "2e", 0.7727, 0.25, 0.6696], ["I", "2e", 0.5242, 0.25, 0.396], ["I", "2e", 0.5942, 0.25, 0.888], ["I", "4f", 0.0309, 0.512, 0.7225]], "relaxed_in": "r²SCAN+rVV10", "before_relaxation": {"source": "a calculated one from the Alexandria database", "space_group": "P2_1/m", "cell": {"a": 7.863, "b": 8.436, "c": 9.892, "beta": 106.46}, "sites": [["Rb", "2e", 0.2143, 0.25, 0.0502], ["Na", "2e", 0.234, 0.25, 0.5749], ["Hg", "2e", 0.7733, 0.25, 0.6722], ["I", "2e", 0.5198, 0.25, 0.4071], ["I", "2e", 0.5796, 0.25, 0.8761], ["I", "4f", 0.0215, 0.5076, 0.724]]}}, "notes_on_the_results": {"notes": ["Through its 6 I, Na shares edges with 2 Na and 2 Hg, and corners with 2 Hg. Through its 4 I, Hg shares edges with 2 Na, and corners with 2 Na. That count leaves out Rb.", "No moments survive from a start with parallel spins.", "The band gap is direct, at Γ."], "on_the_method": {"known_error": "On compounds with a large volume per atom in our tests, it missed measured formation enthalpies by 0.06 eV per atom and volumes by 1.7% on average. Its competing phases and elements may have used any of our builds. Put on one zero, their energies agreed within 0.13 meV per atom in nine of ten, but about one magnetic run in fifty ended in another state."}}, "run_times": {"relaxation_and_ground_state": ["The learned potential PET-MAD, first guess at the structure, which DFT may not use (14 atoms): 19 s on 4 vCPUs (AMD EPYC).", "r²SCAN+rVV10 single point (14 atoms, 3×3×3 k-mesh, spin-polarised): 13 s on 16 vCPUs (Intel Xeon).", "r²SCAN+rVV10 single point (14 atoms, 12 k-points): 12 s on 4 vCPUs (Intel Xeon).", "r²SCAN+rVV10 relaxation, 2 runs (14 atoms): 17 s (72 k-points, 2 steps) and 22 s (3×3×3 k-mesh, 9 steps) on 16 vCPUs (Intel Xeon).", "r²SCAN+rVV10 single point with band energies (14 atoms, 3×3×3 k-mesh, bands at 55 k-points): 18 s on 16 vCPUs (Intel Xeon).", "r²SCAN+rVV10 single point with band energies (14 atoms, 3×3×3 k-mesh, bands at 5 k-points): 18 s on 4 vCPUs (Intel Xeon).", "r²SCAN+rVV10+SOC single point with band energies, 2 runs (14 atoms, 12 k-points): 22 s (bands at 12 k-points) and 49 s (with a search for the band edges over many further k-points) on 16 vCPUs (Intel Xeon).", "Together these used 41 vCPU-minutes."]}}